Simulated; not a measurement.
{"formula": "NdCuAl3", "space_group": "I4mm", "property": "electric field gradients and quadrupole couplings", "method": {"name": "r²SCAN", "program": "our DFT code", "known_error": "In our tests on 74 crystals, 83 quadrupole couplings of various elements lay typically 10% from the measured ones, and within 25% four times in five, though small ones can be far off."}, "notes": ["The gradients are for atoms at rest. Vzz is the tensor's principal value of largest size. A coupling is the size of eQVzz/h, for the isotope's tabulated quadrupole moment Q (Stone, IAEA, INDC(NDS)-0833, 2021). A site's number counts its element's sites in the structure's order.", "In our tests on five metals of lanthanides with 4f in the core, each relaxed in both codes, our DFT code's and VASP's gradients at atoms other than the lanthanide and Pt differed by up to a quarter, and small ones and their asymmetries by more.", "Any hyperfine field from the 4f moments of Nd is left out.", "The remaining notes are on the crystal's structure and ground state.", "Nd is calculated as trivalent, with its 4f electrons held in the core, so their moment and levels are left out. Its PAW file is pslibrary's, regenerated with an added f projector that was set by agreement with VASP."], "caution": "Some of these results are doubtful; see the notes after them.", "values": {"sites": {"Nd": {"Vzz_1e21_V_per_m2": null}, "Cu": {"Vzz_1e21_V_per_m2": 0.82, "asymmetry": 0.0, "Vzz_axis": "along c (towards a neighbouring Al)", "isotope": "63Cu", "quadrupole_coupling_size_MHz": 4.34, "highest_NQR_line_MHz": 2.17}, "Al1": {"Vzz_1e21_V_per_m2": -0.37, "asymmetry": 0.0, "isotope": "27Al", "quadrupole_coupling_size_MHz": 1.3, "highest_NQR_line_MHz": 0.389}, "Al2": {"Vzz_1e21_V_per_m2": 1.68, "asymmetry": 0.58, "isotope": "27Al", "quadrupole_coupling_size_MHz": 5.95, "highest_NQR_line_MHz": 1.69}}}, "structure": {"cell": {"a": 4.222, "c": 10.583}, "sites": [["Nd", "2a", 0, 0, 0], ["Cu", "2a", 0, 0, 0.3672], ["Al", "2a", 0, 0, 0.5921], ["Al", "4b", 0, 0.5, 0.2508]], "relaxed_in": "r²SCAN", "starting_structure": "a calculated one from the Materials Project"}, "ground_state": {"method": "r²SCAN", "program": "our DFT code", "energy_above_hull_meV_per_atom": 0, "magnetic_order_without_4f_moments": "none"}, "notes_on_the_results": {"notes": ["In 10²¹ V/m², Vzz comes out as +6.19 (asymmetry 0.00) at Nd. That isn't given as a value, since the 4f electrons are frozen as a round shell, which leaves out their own gradient.", "At Cu, a coarser mesh of k-points changes the gradient by 9%.", "By Löwdin's projections, Cu's d orbitals hold 9.70 electrons, and dxy + dx²−y² − (dxz + dyz)/2 − dz² is +0.01, with z along the axis of Vzz. These counts move charge from anions to cations, so they compare only between sites with like neighbours, and to about 0.03 electron. A positive imbalance makes Vzz more positive, but uneven p orbitals, which aren't counted, often outweigh it.", "At Al1 and Al2, a coarser mesh of k-points may change the gradient by up to a quarter, or by 0.04 × 10²¹ V/m² where it is small."]}, "run_times": {"this_property": ["Our DFT code, r²SCAN single point with electric field gradients, 2 runs (5 atoms): 17 s (1,944 k-points) and 32 s (4,608 k-points) on 4 vCPUs (AMD EPYC).", "Our DFT code, r²SCAN single point (5 atoms, 972 k-points): 13 s on 4 vCPUs (AMD EPYC).", "Together these used 4.1 vCPU-minutes."]}}